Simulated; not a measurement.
{"formula": "BaPtP", "space_group": "P2_13", "property": "surface energy and work function", "of": {"face": "(1 0 0)", "termination": "BaPt, with P at 0.39 Å beneath it as cut"}, "method": {"name": "r²SCAN on a slab", "program": "dft", "known_error": "In our r²SCAN tests, work functions were 0.2 eV too low on average and up to 0.7 (37 faces of 16 crystals), and five elements' mean surface energies within 21% of measurement; compounds' are untested."}, "notes": ["The surface stress is rough: in our test on one face of a metal, it went from 0.8 to 1.9 N/m with the mesh and the thickness.", "The cut breaks 9.3 Ba–P (3.16 to 3.29 Å) and 4.6 Pt–P (2.37 Å) bonds per nm², for the two new faces together.", "The slab is bare and stoichiometric. A learned potential (PET-OMat) chose its cut and starting positions, from which r²SCAN relaxed it. A reconstruction may have been missed, and no other thickness was tried.", "The values leave out spin–orbit coupling."], "caution": "The crystal's structure or ground state is in some doubt; see the notes after the results.", "values": {"surface_energy_J_per_m2": 0.81, "work_function_eV": 2.64, "tensile_surface_stress_averaged_over_directions_N_per_m": 0.5, "outer_atoms_move_out_from_slab_middle_A": {"Ba": 0.14, "Pt": -0.41}}, "structure": {"cell": {"a": 6.57}, "sites": [["Ba", "4a", 0.1117, 0.1117, 0.1117], ["Pt", "4a", 0.4002, 0.4002, 0.4002], ["P", "4a", 0.8344, 0.8344, 0.8344]], "relaxed_in": "r²SCAN", "starting_structure": "a calculated one from the Materials Project", "slab": {"atoms": 24, "thickness_A": 13.1, "surface_cell": {"a": 6.57, "b": 6.57, "gamma": 90.0}}}, "ground_state": {"method": "r²SCAN", "program": "dft", "energy_above_hull_meV_per_atom": 0, "magnetic_order": "none"}, "notes_on_the_results": {"notes": ["Another cut of this face gives 0.77 J/m².", "The remaining notes are on the crystal's structure and ground state.", "Learned potentials relaxed some other structures of this formula and put them higher, and DFT didn't calculate them, so one may still be lower."]}, "run_times": {"this_property": ["The learned potential PET-OMat, first guess at the structure, which DFT may not use (12 atoms): 7 s on 4 vCPUs (Intel Xeon).", "The learned potential PET-OMat, screening and relaxations of candidate slabs, 3 runs (at most 112 atoms): from 34 s (1 face) to 2.8 min (9 faces) on 16 vCPUs, summing to 4.5 min.", "r²SCAN relaxation in a fixed cell, 5 runs (cell with vacuum): from 28 s (36 atoms, 16 k-points, 6 steps) to 3.4 min (72 atoms, 12 k-points, 5 steps) on 16 vCPUs (AMD EPYC), summing to 7.2 min.", "r²SCAN single point, 8 runs: from 33 s (36 atoms, 36 k-points, cell with vacuum) to 4.4 min (72 atoms, 24 k-points, cell with vacuum) on 16 vCPUs (AMD EPYC), summing to 11 min.", "r²SCAN single point (12 atoms, 648 k-points): 93 s on 4 vCPUs (AMD EPYC).", "Together these used 6.3 vCPU-hours.", "These runs were for 5 cuts of its faces together."]}}